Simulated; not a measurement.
{"fragment": "Rh(C2H4)", "formula": "RhC2H4", "face": "Rh(211)", "about": "Part of a network of reactions for the thermal atomic layer deposition of Rh on itself. The slab was cut from the crystal at rev-vdW-DF2's lattice (a = 3.811 Å), and is 8.4 Å thick, with its lowest 50% of atoms held. It has (111) terraces three atoms wide, between (100) steps. In rev-vdW-DF2's tests of this slab with Cl, CO and an adatom, a finer k-mesh than the energies' moved an energy of adsorption by up to 0.02 eV (1.3%), a wider cell (where the site was the same) by 0.006 eV (0.4%), and more held layers by 0.03 eV (1.7%), where the percentages are of those energies' mean size. The clean slab has no moment in rev-vdW-DF2, but r²SCAN+rVV10 has a magnetic state that is 2 meV an atom lower, which isn't used.", "method": "Plane-wave PAW DFT. rev-vdW-DF2 made the structures and vibrations, from starts that learned potentials proposed, and r²SCAN+rVV10, optB88-vdW and RPBE are single points on those structures. optB88-vdW is close kin to rev-vdW-DF2, so their agreement shows little, and RPBE has no dispersion, so it binds large fragments too weakly. A star marks what is adsorbed. Each fragment is alone in its cell on a clean face, where a film that grows is crowded and rough. Energies are electronic, with no zero-point energy unless they say so. The slab is Rh72, with its lowest 36 atoms held, in a cell of 1.07 nm² by 25 Å, with a dipole correction. Its k-mesh is 2×2 shifted for structures and 3×3 for energies, which are extrapolated from a Gaussian smearing of 0.2 eV. Each energy had a search for lower electronic states. rev-vdW-DF2's also tested for a magnet, and the other methods have spin only where it found one. Free molecules and solids were relaxed in rev-vdW-DF2 too, in cells and meshes of their own, and each method has one cutoff for them and the slab. Atoms count as bonded within 1.22 times the sum of their covalent radii plus 0.1 Å, and hollows of different stacking aren't told apart. Wavenumbers are with the slab held still, so by the reduced mass the stretch of a bond to one of its atoms is too low, by up to about half where that atom is much the lighter.", "search": "The learned potential PET-MAD relaxed 112 starts, which were made by docking it at random sites. It then tried 64 changes to the lowest. Another learned potential relaxed 144 more starts. DFT relaxed 5 of the proposed structures.", "known_errors": ["Against 9 binding energies of H, O and small molecules on Ru, Rh and Ir, derived from measurements, the mean absolute error was 0.33 eV (29% of the mean size) in rev-vdW-DF2, 0.49 (43%) in r²SCAN+rVV10, 0.33 (29%) in optB88-vdW and 0.29 (25%) in RPBE. In rev-vdW-DF2, all of them were too strong. RPBE's error is mostly that of NH₃ and two alkanes, which it binds too weakly or not at all. In rev-vdW-DF2, 7 differences between them of over 0.2 eV (0.61 on average) were 25% off, and 100% had the right sign. So rev-vdW-DF2 missed our pass mark (0.2 eV and 25%, with differences under 50% off and 85% right in sign). Trends between faces are barely tested. No measured case had a halogen, a precursor or a large ligand, or was on Mo or a compound.", "In all 26 whole reactions that were checked against tabulated enthalpies (of metal halides, carbonyls and RuO₄), all four methods put the way from the gaseous precursor to the film too far uphill, by a mean 1.6 to 1.9 eV a molecule (47% to 57% of the mean size). Their spread doesn't show this error, and how it's shared among the steps is unknown.", "A random 75 early fragments were searched again, about three times as hard and from another seed. In rev-vdW-DF2 that found a state over 0.1 eV lower (3% of a mean formation energy) in 6 of them, by at most 0.8 eV. The larger ones among them had had about 50 to 65 starts on PET-MAD, where later ones have 112."], "first_starts_that_became_something_else_on_PET-MAD": {"RhH(CH2CH)*": 2, "Rh* + C2H4*": 1, "RhH(CH2C)* + H*": 1, "Rh(CH2CH)* + H*": 1}, "formation_energy_eV": {"reaction": "Rh(solid) + 2 CH4(g) → Rh(C2H4)* + 2 H2(g)", "rev-vdW-DF2": 1.18, "r²SCAN+rVV10": 1.23, "optB88-vdW": 1.14, "RPBE": 1.73, "range": "0.59 eV, 45% of their mean size (0.09 eV without RPBE)", "signs": "agree"}, "in_rev-vdW-DF2": {"bonded": "Rh to 5 Rh", "bonds_to_the_slab_Å": {"Rh1–Rh(s)": [2.55, 2.55, 2.62, 2.62, 2.72]}, "own_bonds_Å": {"Rh1–C2": 2.17, "C2–H3": 1.09, "C2–H4": 1.09, "Rh1–C5": 2.12, "C2–C5": 1.41, "C5–H6": 1.09, "C5–H7": 1.09}, "bader_charge_e": 0.06, "bader_charges_e": {"Rh1": 0.12, "C2": -0.11, "H3": 0.04, "H4": 0.04, "C5": -0.11, "H6": 0.04, "H7": 0.04}, "work_function_eV": {"clean": 5.15, "with_it": 4.79}, "d_band_centre_of_the_bonded_atoms_when_clean_eV": -1.76, "largest_move_of_a_slab_atom_Å": 0.05, "wavenumbers_cm-1": "20 62 80 133 143 153 372 421 578 782 855 893 908 1180 1201 1404 1475 3014 3026 3088 3110", "poses_and_their_eV_above_it_on_the_structures_mesh": [["Rh to 5 Rh", 0.0], ["Rh to 5 Rh; C to 1 Rh", 0.07], ["Rh to 5 Rh; C to 2 Rh; C to 1 Rh", 0.07], ["Rh to 5 Rh; C to 1 Rh", 0.3]], "structure_Å": "Rh1 0.00 0.00 0.75; C2 -0.41 -0.54 2.82; H3 -1.46 -0.37 3.04; H4 -0.04 -1.55 3.02; C5 0.49 0.54 2.75; H6 0.15 1.57 2.90; H7 1.57 0.39 2.88; Rh(s) -0.98 0.97 -1.39; Rh(s) 1.15 -0.76 -1.39; Rh(s) 1.46 1.80 -0.67; Rh(s) -0.29 -2.50 0.03; Rh(s) -2.40 -0.78 0.03"}, "run_times": ["a search for a fragment's poses with the learned potential PET-MAD (79 atoms): 1,011 s on 16 vCPUs (Intel Xeon).", "relaxations with a learned potential, and not DFT (79 atoms): 27 s on one shared H100.", "rev-vdW-DF2 relaxation of a slab, 6 runs (72 to 79 atoms): 34 to 916 s each on 16 vCPUs (AMD EPYC, Intel Xeon).", "rev-vdW-DF2 single point on a slab, with a search for lower electronic states, 4 runs (72 to 79 atoms): 25 to 377 s each on 16 vCPUs (AMD EPYC).", "r²SCAN+rVV10 single point on a slab, with a search for lower electronic states, 2 runs (72 to 79 atoms): 122 to 156 s each on 16 vCPUs (AMD EPYC).", "optB88-vdW single point on a slab, with a search for lower electronic states, 2 runs (72 to 79 atoms): 38 to 65 s each on 16 vCPUs (AMD EPYC, Intel Xeon).", "RPBE single point on a slab, with a search for lower electronic states, 2 runs (72 to 79 atoms): 29 to 38 s each on 16 vCPUs (AMD EPYC).", "rev-vdW-DF2 force constants of an adsorbate by finite differences in the DFT code, 2 runs (79 atoms): 306 to 382 s each on 16 vCPUs (AMD EPYC)."]}